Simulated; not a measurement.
{"formula": "Rb3NbS4", "space_group": "Pnma", "property": "refractive index and optical absorption", "method": {"name": "r²SCAN+rVV10 by independent particles, moved to HSE06's gap, without excitons, local fields, phonons or spin–orbit coupling", "program": "dft", "known_error": "In our tests on 54 crystals with direct gaps over 1.2 eV, it missed the refractive index measured below the gap by 3% on average, while Abbe numbers were about a quarter too high, and absorption near the edge was often only half the measured."}, "notes": ["The onsets share the error of HSE06's gap. In our tests on 150 semiconductors to which it gave 1 to 4 eV, HSE06 missed the measured gap by 0.3 eV on average, and was up to about 1 eV too narrow in ionic ones.", "The remaining notes are on the crystal's structure and ground state.", "The gap in r²SCAN+rVV10 is typically 20 to 30% too narrow, by our tests."], "values": {"refractive_index_at_long_wavelengths": 2.05, "electronic_permittivity": 4.18, "refractive_index_at_589_nm": 2.16, "refractive_index_at_589_nm_by_polarisation": {"along a": 2.15, "along b": 2.18, "along c": 2.15}, "birefringence_at_long_wavelengths": 0.024, "birefringence_at_589_nm": 0.029, "abbe_number": 12, "onset_of_direct_absorption_at_1_per_μm_eV": 3.59, "onset_above_band_gap_eV": 0.17, "onset_of_direct_absorption_at_10_per_μm_eV": 3.72, "direct_absorption_at_589_nm_per_μm": 0, "efficiency_of_an_ideal_solar_cell_0.5_μm_thick_by_direct_absorption_percent": 0.9}, "structure": {"cell": {"a": 9.56, "b": 10.964, "c": 9.611}, "sites": [["Rb", "4c", 0.1419, 0.25, 0.0853], ["Rb", "8d", 0.0509, 0.5419, 0.2904], ["Nb", "4c", 0.2181, 0.25, 0.5161], ["S", "4c", -0.0019, 0.25, 0.4225], ["S", "4c", 0.1997, 0.25, 0.752], ["S", "8d", 0.1669, 0.5779, 0.9499]], "relaxed_in": "r²SCAN+rVV10", "starting_structure": "a measured one from the Crystallography Open Database"}, "ground_state": {"method": "r²SCAN+rVV10", "program": "dft", "energy_above_hull_meV_per_atom": 0, "magnetic_order": "none"}, "notes_on_the_results": {"notes": ["Every transition is moved up by 0.64 eV, which makes the least direct gap 3.42 eV, as in HSE06. That is also its band gap.", "The transition across r²SCAN+rVV10's least direct gap, at Γ, is forbidden or nearly so: its Kane energy 2|p|²/m is under 0.01 eV. The first transition at that point whose mean Kane energy is 1 eV or more lies 0.39 eV higher.", "The polarisations' onsets lie close together: their spread, from where one reaches 1 per μm to where all do, is 0.05 eV.", "Up to 10 eV, the mean ε₂, smoothed, has 5 peaks, of which the lowest in energy and the most prominent are 6.7 at 4.0 eV, 6.4 at 4.9 eV, 4.3 at 5.7 eV and 6.0 at 6.7 eV."]}, "run_times": {"this_property": ["HSE06 single point with band energies (32 atoms, 4 k-points, bands at 4 k-points): 31 s on 32 vCPUs (AMD EPYC).", "r²SCAN+rVV10 single point with independent-particle optics, 2 runs (32 atoms, 3×3×3 k-mesh): 34 s (1 k-point for the optics, 92 empty bands) and 10 min (194 empty bands) on 16 vCPUs (AMD EPYC).", "Together these used 3.1 vCPU-hours."]}}